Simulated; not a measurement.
{"fragment": "Mo(CO)(NO)", "formula": "MoCNO2", "face": "Mo(321)", "about": "Part of a network of reactions for the thermal atomic layer deposition of Mo on itself. The slab was cut from the crystal at rev-vdW-DF2's lattice (a = 3.149 Å), and is 8.2 Å thick, with its lowest 45% of atoms held. It has narrow (110) terraces, between close-packed steps. In rev-vdW-DF2's tests of this slab with Cl, CO and an adatom, a finer k-mesh than the energies' moved an energy of adsorption by up to 0.02 eV (0.9%), a wider cell (where the site was the same) by 0.010 eV (0.5%), and more held layers by 0.007 eV (0.4%), where the percentages are of those energies' mean size.", "method": "Plane-wave PAW DFT. rev-vdW-DF2 made the structures and vibrations, from starts that learned potentials proposed, and r²SCAN+rVV10, optB88-vdW and RPBE are single points on those structures. optB88-vdW is close kin to rev-vdW-DF2, so their agreement shows little, and RPBE has no dispersion, so it binds large fragments too weakly. A star marks what is adsorbed. Each fragment is alone in its cell on a clean face, where a film that grows is crowded and rough. Energies are electronic, with no zero-point energy unless they say so. The slab is Mo66, with its lowest 30 atoms held, in a cell of 1.11 nm² by 22.5 Å, with a dipole correction. Its k-mesh is 2×2 shifted for structures and 3×3 for energies, which are extrapolated from a Gaussian smearing of 0.2 eV. Each energy had a search for lower electronic states. rev-vdW-DF2's also tested for a magnet, and the other methods have spin only where it found one. Free molecules and solids were relaxed in rev-vdW-DF2 too, in cells and meshes of their own, and each method has one cutoff for them and the slab. Atoms count as bonded within 1.22 times the sum of their covalent radii plus 0.1 Å, and hollows of different stacking aren't told apart. Wavenumbers are with the slab held still, so by the reduced mass the stretch of a bond to one of its atoms is too low, by up to about half where that atom is much the lighter.", "search": "The learned potential PET-MAD relaxed 112 starts, which were made by docking it at random sites. It then tried 96 changes to the lowest. Another learned potential relaxed 144 more starts. DFT relaxed 5 of the proposed structures.", "known_errors": ["Against 9 binding energies of H, O and small molecules on Ru, Rh and Ir, derived from measurements, the mean absolute error was 0.33 eV (29% of the mean size) in rev-vdW-DF2, 0.49 (43%) in r²SCAN+rVV10, 0.33 (29%) in optB88-vdW and 0.29 (25%) in RPBE. In rev-vdW-DF2, all of them were too strong. RPBE's error is mostly that of NH₃ and two alkanes, which it binds too weakly or not at all. In rev-vdW-DF2, 7 differences between them of over 0.2 eV (0.61 on average) were 25% off, and 100% had the right sign. So rev-vdW-DF2 missed our pass mark (0.2 eV and 25%, with differences under 50% off and 85% right in sign). Trends between faces are barely tested. No measured case had a halogen, a precursor or a large ligand, or was on Mo or a compound.", "In all 26 whole reactions that were checked against tabulated enthalpies (of metal halides, carbonyls and RuO₄), all four methods put the way from the gaseous precursor to the film too far uphill, by a mean 1.6 to 1.9 eV a molecule (47% to 57% of the mean size). Their spread doesn't show this error, and how it's shared among the steps is unknown.", "A random 75 early fragments were searched again, about three times as hard and from another seed. In rev-vdW-DF2 that found a state over 0.1 eV lower (3% of a mean formation energy) in 6 of them, by at most 0.8 eV. The larger ones among them had had about 50 to 65 starts on PET-MAD, where later ones have 112."], "first_starts_that_became_something_else_on_PET-MAD": {"MoN(CO)* + O*": 41, "MoN* + CO* + O*": 4, "MoON(CO)*": 3, "Mo(CO)* + N* + O*": 1}, "formation_energy_eV": {"reaction": "Mo(solid) + CH4(g) + 2 H2O(g) + NH3(g) → Mo(CO)(NO)* + 5.5 H2(g)", "rev-vdW-DF2": 1.04, "r²SCAN+rVV10": 1.25, "optB88-vdW": 0.92, "RPBE": 2.19, "range": "1.27 eV, 94% of their mean size (0.33 eV without RPBE)", "signs": "agree"}, "in_rev-vdW-DF2": {"bonded": "Mo to 6 Mo; C to 3 Mo; O to 2 Mo; N to 2 Mo; O to 1 Mo", "bonds_to_the_slab_Å": {"Mo1–Mo(s)": [2.52, 2.64, 2.87, 3.01, 3.07, 3.15], "C2–Mo(s)": [2.22, 2.35, 2.4], "O3–Mo(s)": [2.14, 2.44], "N4–Mo(s)": [2.05, 2.16], "O5–Mo(s)": [1.99]}, "own_bonds_Å": {"Mo1–C2": 2.04, "C2–O3": 1.34, "Mo1–N4": 2.02, "N4–O5": 1.42}, "bader_charge_e": -1.92, "bader_charges_e": {"Mo1": 0.68, "C2": -0.19, "O3": -1.09, "N4": -0.73, "O5": -0.6}, "work_function_eV": {"clean": 4.45, "with_it": 4.88}, "d_band_centre_of_the_bonded_atoms_when_clean_eV": -0.18, "largest_move_of_a_slab_atom_Å": 0.17, "wavenumbers_cm-1": "124 128 160 165 195 275 297 300 367 418 436 464 520 850 1103", "poses_and_their_eV_above_it_on_the_structures_mesh": [["Mo to 6 Mo; C to 3 Mo; O to 2 Mo; N to 2 Mo; O to 1 Mo", 0.0], ["Mo to 6 Mo; C to 4 Mo; O to 3 Mo; N to 1 Mo; O to 1 Mo", 0.15], ["Mo to 6 Mo; C to 4 Mo; O to 3 Mo; N to 3 Mo; O to 2 Mo", 0.15], ["Mo to 6 Mo; C to 3 Mo; O to 2 Mo (×2); N to 2 Mo", 0.16]], "structure_Å": "Mo1 0.00 0.00 0.84; C2 1.11 1.71 1.02; O3 1.57 2.82 1.61; N4 -1.29 -1.40 1.53; O5 -2.55 -1.11 2.11; Mo(s) 1.13 -1.96 -1.36; Mo(s) -0.89 -0.06 -1.52; Mo(s) 0.02 2.36 -0.80; Mo(s) 2.11 0.43 -0.68; Mo(s) -2.87 -0.87 0.16; Mo(s) -0.83 -2.80 0.11; Mo(s) 3.04 2.76 0.05; Mo(s) 1.05 4.66 0.08"}, "doubts": ["Some of these results are doubtful; see the notes after them."], "notes_on_the_results": {"doubts": ["In DFT 1 of its 5 starts didn't stay whole, and the lowest of those became MoN(CO)* + O*, so this minimum may be a high and short-lived one, whose energy is no guide to how strongly the face binds it."]}, "run_times": ["a search for a fragment's poses with the learned potential PET-MAD (71 atoms): 977 s on 16 vCPUs (Intel Xeon).", "relaxations with a learned potential, and not DFT (71 atoms): 38 s on one shared H100.", "rev-vdW-DF2 relaxation of a slab, 6 runs (66 to 71 atoms): 29 to 401 s each on 16 vCPUs (AMD EPYC, Intel Xeon).", "rev-vdW-DF2 single point on a slab, with a search for lower electronic states, 3 runs (66 to 71 atoms): 15 to 432 s each on 16 vCPUs (AMD EPYC).", "r²SCAN+rVV10 single point on a slab, with a search for lower electronic states, 2 runs (66 to 71 atoms): 109 to 147 s each on 16 vCPUs (AMD EPYC).", "optB88-vdW single point on a slab, with a search for lower electronic states, 2 runs (66 to 71 atoms): 31 to 241 s each on 16 vCPUs (AMD EPYC, Intel Xeon).", "RPBE single point on a slab, with a search for lower electronic states, 2 runs (66 to 71 atoms): 29 to 58 s each on 16 vCPUs (AMD EPYC, Intel Xeon).", "rev-vdW-DF2 force constants of an adsorbate by finite differences in the DFT code (71 atoms): 443 s on 16 vCPUs (AMD EPYC)."]}